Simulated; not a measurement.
{"formula": "BaSr2Al9", "space_group": "R-3m", "property": "Bader charges", "method": {"name": "r²SCAN, with Bader's analysis of the density", "program": "our DFT code", "known_error": "In our tests on over 100 crystals, our DFT code's and VASP's mean charges of an element differed by 0.01 e in the median, and by about 0.3 e at most, in perchlorates, where our DFT code's match a calculation with all the electrons."}, "notes": ["Sites are numbered by element in the order of the structure's list, and are given only where an element's atoms differ by 0.05 e or more.", "A Bader charge is not an oxidation state: in a salt it's usually smaller, and in an alloy it also counts how the atoms share the space.", "Our own script averages the atoms' charges, and gives any maximum of the density on a bond between two like atoms of a non-metal or metalloid to those atoms.", "Electrons between the atoms, as in an electride, count as an atom's unless the density has a maximum there."], "values": {"mean_charges_e": {"Ba": 1.06, "Sr": 1.22, "Al": -0.39}, "charges_of_unlike_sites_e": {"Al1": -0.49, "Al2": -0.39, "Al3": -0.37}, "mean_basin_volumes_Å3": {"Ba": 26.0, "Sr": 19.7, "Al": 22.8}}, "structure": {"cell": {"a": 5.896, "c": 26.973}, "sites": [["Ba", "3a", 0, 0, 0], ["Sr", "6c", 0, 0, 0.1418], ["Al", "3b", 0, 0, 0.5], ["Al", "6c", 0, 0, 0.3356], ["Al", "18h", 0.163, 0.837, 0.2523]], "relaxed_in": "r²SCAN", "starting_structure": "a calculated one from the Alexandria database"}, "ground_state": {"method": "r²SCAN", "program": "our DFT code", "energy_above_hull_meV_per_atom": 52, "magnetic_order": "none"}, "run_times": {"this_property": ["Our DFT code, r²SCAN single point with Bader charges (12 atoms, 392 k-points): 21 s on 4 vCPUs (AMD EPYC)."]}}